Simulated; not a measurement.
{"formula": "Bi2S3", "space_group": "Pnma", "property": "infrared spectrum", "method": {"name": "r²SCAN+rVV10, from the harmonic vibrations at Γ and the Born charges, with the response to a field in r²SCAN", "program": "our DFT code", "known_error": "In our tests of r²SCAN on 200 measured infrared and Raman lines of 41 crystals, half of the frequencies were within 1.6% and nine in ten within 7%, soft ones worst, but no intensity was compared with a measurement."}, "notes": ["By symmetry, the optical modes are 10Ag + 5B1g + 10B2g + 5B3g, seen in Raman spectra alone; 9B1u + 4B2u + 9B3u, seen in infrared spectra alone; and 5Au, seen in neither.", "The lines are at their harmonic, transverse frequencies. Stability away from Γ wasn't calculated. Only some are described one by one, mostly the strongest. Intensities are areas, averaged over directions and for a mole of the formula as it's written. A relative one has the largest as 100, and is null where symmetry forbids the line. Brackets give the direction of the field that is absorbed. Only the main shares of the kinetic energy are given. A line with no motion named may still stretch bonds.", "The values leave out spin–orbit coupling.", "The remaining notes are on the crystal's structure and ground state.", "Without spin–orbit coupling, the gap in r²SCAN+rVV10 of a compound of Pb, Bi or Po can be far wider than the real one, as it is in PbTe and Bi₂Te₃.", "With spin–orbit coupling a gap in r²SCAN+rVV10 is usually too narrow, so it needn't be nearer the real one than the gap without."], "caution": "Some of these results are doubtful; see the notes after them.", "structure": {"cell": {"a": 11.361, "b": 3.987, "c": 11.076}, "sites": [["Bi", "4c", 0.0132, 0.25, 0.1742], ["Bi", "4c", 0.3393, 0.25, 0.9672], ["S", "4c", 0.0491, 0.25, 0.6286], ["S", "4c", 0.2141, 0.25, 0.3067], ["S", "4c", 0.3784, 0.25, 0.5573]], "relaxed_in": "r²SCAN+rVV10", "starting_structure": "a measured one from the Crystallography Open Database"}, "values": {"infrared_active_lines": 22, "strongest_line_cm-1": 105, "its_intensity_km_per_mol": 1655, "total_intensity_km_per_mol": 4204, "highest_polar_longitudinal_frequency_cm-1": 305, "lines": [{"frequency_cm-1": 19, "symmetry": "Au", "relative_intensity": null, "raman_active": false, "kinetic_energy": "Bi 86%"}, {"frequency_cm-1": 56, "symmetry": "B1u (∥ c)", "relative_intensity": 11, "raman_active": false, "kinetic_energy": "Bi 81%, S 19%"}, {"frequency_cm-1": 79, "symmetry": "B1u (∥ c)", "relative_intensity": 26, "raman_active": false, "kinetic_energy": "Bi 76%, S 24%"}, {"frequency_cm-1": 105, "symmetry": "B2u (∥ b)", "relative_intensity": 100, "raman_active": false, "kinetic_energy": "S 81%, Bi 19%", "motion": "stretches Bi–S"}, {"frequency_cm-1": 116, "symmetry": "B1u (∥ c)", "relative_intensity": 46, "raman_active": false, "kinetic_energy": "S 69%, Bi 31%"}, {"frequency_cm-1": 190, "symmetry": "B1u (∥ c)", "relative_intensity": 14, "raman_active": false, "kinetic_energy": "S 89%", "motion": "stretches Bi–S"}, {"frequency_cm-1": 190, "symmetry": "B3u (∥ a)", "relative_intensity": 22, "raman_active": false, "kinetic_energy": "S 82%, Bi 18%", "motion": "stretches Bi–S"}, {"frequency_cm-1": 217, "symmetry": "B2u (∥ b)", "relative_intensity": 5, "raman_active": false, "kinetic_energy": "S 99%", "motion": "stretches Bi–S"}, {"frequency_cm-1": 222, "symmetry": "B3u (∥ a)", "relative_intensity": 11, "raman_active": false, "kinetic_energy": "S 92%"}, {"frequency_cm-1": 305, "symmetry": "B1u (∥ c)", "relative_intensity": 0, "raman_active": false, "kinetic_energy": "S 91%", "motion": "stretches Bi–S"}], "all_absorbing_lines_cm-1": [29, 45, 46, 56, 61, 77, 79, 105, 116, 134, 190, 190, 210, 217, 222, 222, 242, 244, 273, 281, 290, 305], "their_relative_intensities": [0, 0, 4, 11, 1, 0, 26, 100, 46, 0, 14, 22, 3, 5, 11, 1, 0, 4, 0, 3, 2, 0]}, "ground_state": {"method": "r²SCAN+rVV10", "program": "our DFT code", "energy_above_hull_meV_per_atom": 0, "magnetic_order": "none"}, "notes_on_the_results": {"notes": ["The Born charges, as means over directions and each element's atoms, are 5.09 for Bi and −3.39 for S.", "The lowest vibration at Γ, at 19 cm⁻¹, is too near zero to tell whether the crystal would distort.", "The remaining notes are on the crystal's structure and ground state.", "Only estimates put some other structures of this formula higher, so one may still be lower. They rest partly on a stored DFT result in ABINIT's r²SCAN, shifted by a fit to the scale of our DFT code's r²SCAN+rVV10, and partly on a structure that a learned potential relaxed, and DFT didn't."]}, "run_times": {"this_property": ["Our DFT code, r²SCAN+rVV10 finite-difference Γ-point phonons with their ground state (20 atoms, 32 k-points): 9.4 min on 16 vCPUs (Intel Xeon).", "Our DFT code, r²SCAN DFPT permittivity and Born charges with their ground state (20 atoms, 32 k-points, 160-point k-mesh for the field's response in a reduced basis): 20 min on 16 vCPUs (Intel Xeon).", "Together these used 7.8 vCPU-hours."]}}